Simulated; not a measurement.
{"formula": "La6CmO12", "space_group": "R-3", "property": "refractive index and optical absorption", "method": {"name": "r²SCAN by independent particles, moved to HSE06's gap, without excitons, local fields, phonons or spin–orbit coupling", "program": "dft", "known_error": "We have no test on magnets, and in our tests on 54 other crystals with direct gaps over 1.2 eV, it missed the refractive index measured below the gap by 3% on average."}, "notes": ["The onsets share the error of HSE06's gap. We have no test on such magnets, and in our tests on four magnetic dioxides of actinides HSE06 missed the measured gap by 0.3 eV on average.", "Coordinates of k are in the reciprocal axes of the conventional cell.", "The remaining notes are on the crystal's structure and ground state.", "Nearly all the compounds of Cm from which the hull is built are copies of like elements' compounds, so a missing competing phase is likelier than usual.", "A partly filled 5f shell has several states in r²SCAN, and a calculation can end in one that is up to 0.1 eV per atom above the lowest, with another gap and another ranking of the magnetic orders.", "The ground state's moments on curium are the spins alone, without the orbital moments that spin–orbit coupling brings. The real moments on curium, and their order, may be quite different, or they may vanish.", "r²SCAN puts the filled 5f levels of curium too high and the empty ones too low, so the real gap may be much wider than r²SCAN's, as it was by 1.5 to 2 eV in our tests of three dioxides.", "r²SCAN can choose the wrong magnetic order, or give one to a crystal that really has none."], "caution": "The crystal's structure or ground state is in some doubt; see the notes after the results.", "values": {"refractive_index_at_long_wavelengths": 2.2, "electronic_permittivity": 4.86, "refractive_index_at_589_nm": 2.45, "refractive_index_at_589_nm_by_polarisation": {"across c": 2.48, "along c": 2.39}, "birefringence_at_long_wavelengths": 0.028, "birefringence_at_589_nm": 0.095, "abbe_number": null, "onset_of_direct_absorption_at_1_per_μm_eV": 1.9, "onset_above_band_gap_eV": 0.11, "onset_of_direct_absorption_at_10_per_μm_eV": 2.75, "direct_absorption_at_589_nm_per_μm": 2.3, "efficiency_of_an_ideal_solar_cell_0.5_μm_thick_by_direct_absorption_percent": 22.7}, "structure": {"cell": {"a": 10.453, "c": 10.002}, "sites": [["La", "18f", 0.0447, 0.2538, 0.6465], ["Cm", "3a", 0, 0, 0], ["O", "18f", 0.0356, 0.2265, 0.4036], ["O", "18f", 0.0438, 0.1911, 0.8933]], "relaxed_in": "r²SCAN", "starting_structure": "a guess, made by putting other elements into another crystal's structure, with its cell estimated from like compounds, by learned potentials and a fit to DFT's volumes"}, "ground_state": {"method": "r²SCAN", "program": "dft", "energy_above_hull_meV_per_atom": 0, "magnetic_order": "ferromagnetic", "kind_of_order_is_decided_in_this_method": false}, "notes_on_the_results": {"notes": ["Every transition is moved up by 0.82 eV, which makes the least direct gap 1.81 eV, as in HSE06. The band gap in HSE06 is 1.79 eV, and without phonons nothing is absorbed between the two.", "The transition across r²SCAN's least direct gap, at the zone-boundary point k = (0.5, 0.5, 0), is forbidden or nearly so: its Kane energy 2|p|²/m is under 0.01 eV. No transition at that point up to 3.0 eV higher has a mean Kane energy of 1 eV.", "Some polarisation reaches 1 per μm at 1.88 eV, and at 2.00 eV all of them do, a spread of 0.12 eV. By axis, it is first reached at 2.00 eV across c and 1.88 eV along c.", "Up to 9 eV, the mean ε₂, smoothed by 0.1 eV, has peaks of 2.5 at 3.1 eV, 2.8 at 4.4 eV and 4.7 at 7.5 eV.", "Light of 589 nm lies above the direct gap, so the index there is the real part of a complex one, which we haven't tested and which can change fast with the wavelength. The mean index doesn't rise from 656 nm to 486, where it is 2.42 and 2.42, so it has no Abbe number.", "Sunlight (AM1.5G) offers 20.0 mA/cm² above the band gap of 1.79 eV, of which a film 500 nm thick on a mirror, with no reflection at its front, absorbs 16.6. With only the radiative loss of a perfect absorber with that gap, a film's efficiency would be 22.7%.", "In a magnet one shift for all transitions is crude, and those within an ion's own shell, which colour many such crystals, are missing. If p, d or f levels of Cm form a band edge, spin–orbit coupling mixes them, which can brighten a weak or forbidden transition, though not one that parity forbids, and can shrink the spread between polarisations. r²SCAN misplaces the f levels of La and Cm, so the transitions from or to them are unreliable.", "The remaining notes are on the crystal's structure and ground state.", "The magnetic order is undecided, since the lowest states are too close to rank with confidence.", "The gap depends on the order: in r²SCAN and on the same k-points, another state, with opposed spins and no net moment, has a gap that is 0.20 eV wider."]}, "run_times": {"this_property": ["HSE06 single point with band energies (19 atoms, 3×3×3 k-mesh, bands at 5 k-points, spin-polarised): 5.9 min on 16 vCPUs (Intel Xeon).", "PBEsol+U single point, 2 runs (19 atoms, 3×3×3 k-mesh, spin-polarised): 20 s each on 4 vCPUs (Intel Xeon).", "PBEsol+U search for the lowest filling of the orbitals (19 atoms, 3×3×3 k-mesh, spin-polarised, light settings): 3.2 min on 4 vCPUs (Intel Xeon).", "HSE06 single point (19 atoms, 3×3×3 k-mesh, spin-polarised): 2.1 min on 16 vCPUs (Intel Xeon).", "r²SCAN single point with independent-particle optics, 2 runs (19 atoms, 144 k-points, spin-polarised): 60 s (1 k-point for the optics, 110 empty bands) and 25 min (149 empty bands, k·p interpolation between the k-points) on 16 vCPUs (Intel Xeon).", "Together these used 9.5 vCPU-hours."]}}